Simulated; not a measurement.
{"title": "Diffusion of La through ZrB₂, by Zr vacancies", "series": ["Guests in ZrB₂, on the Zr site", "La in conducting borides, oxides and phosphides, on a metal's site"], "method": "Plane-wave PAW DFT in our DFT code, in a neutral periodic cell of the ideal crystal, of fixed size, at 0 K, with no zero-point energy or spin–orbit coupling. The learned potential PET-OMat-S 1.0 proposed starting structures, and gives none of the values. r²SCAN relaxed them with quicker settings: a 2×2×2 k-mesh, a smearing of 0.2 eV, coarser grids, larger cores for a host's late metals, and plane waves that fade out around 390 eV. r²SCAN's energies are single points at those structures, on a 5×5×5 mesh (interpolated from a coarser one) with that cutoff at 390 eV and a search for lower electronic and magnetic states, and are extrapolated from a smearing of 0.1 eV to none. PBEsol, RPBE and optB86b-vdW gave single points on the coarse mesh, with spin only where r²SCAN has moments and with those structures stretched to each one's own lattice, and take r²SCAN's correction for the mesh.", "search": "The potential found 14 forms and tried 86 paths between them. r²SCAN then made 21 relaxations, screened the saddles that could matter by single points, and made 11 climbing-image elastic bands, from bent starts. No saddle's vibrations were calculated. The search allows one vacancy, within 5.8 Å of the guest, and at most one host atom on a wrong site, so it leaves out clusters of vacancies. This is diffusion through the perfect lattice, while in a real film grain boundaries are often much faster.", "definitions": "The migration barrier is the highest saddle of the lowest path found on which the guest can travel without end, over the defect's lowest form. The pair has to travel as a whole, so the vacancy must also get round the guest, or leave it and come back. A binding energy is positive where the two attract. The activation energies are the highest saddle over the lone guest on its site, with and without the cost of making the vacancy, and hold at low temperature while few guests are paired. But where a vacancy costs less than the binding energy, most guests on these sites are paired in equilibrium, so the one with equilibrium vacancies counts from the pair, and equals the migration barrier. Clusters aren't allowed for. A guest that prefers another sort of site has to pay that difference too. A removed host atom goes to a reservoir at either of two limits. Each is where the host meets that pure element (hexagonal close-packed Zr; α-rhombohedral B) or, if that comes first, where the other element's vacancies cost nothing. Each method has its own limits, which are named as in r²SCAN. These are outer bounds, which ignore antisites, the host's other compounds and any that the guest would form. A relaxation volume is by how much the defect would swell the crystal at a fixed shape (which the bulk modulus also assumes), and directions are on the conventional cell's three axes.", "known_errors": "Against measurements, the main method's activation energies with equilibrium vacancies, taken at a pure element's chemical potential or midway between the two and not at these records' narrower limits, were 51% off on average (2.25 eV, and at worst 101% too high, for Mo in MoSi₂) for 10 cases in TiC, ZrC, NbC, NiAl, MoSi₂, TiSi₂, CoSi₂ and TiN, and 9 were too high. That misses our mark for the values. The other functionals erred alike. The cell's size and the search's limits explain a part. The rest, which wasn't tested, is probably that real samples are off stoichiometry, and diffuse by clusters of defects or along boundaries. So diffusion in a real film may be many decades faster. The barrier wasn't checked apart from the other terms. In tests, a final mesh 1.6 times as dense moved 9 barriers by 0.01 eV on average (0.4% of their size, and 0.03 eV at most), and 21 vacancies' formation energies by 0.03 eV on average (1.4% of their size, and 0.13 eV at most). Cells of twice the size moved 14 barriers by 0.09 eV on average (3.0% of their size, and 0.39 eV at most), and 12 vacancies' formation energies by 0.07 eV on average (2.3% of their size, and 0.29 eV at most). VASP in our DFT code's place moved 7 barriers by 0.01 eV on average (0.3% of their size, and 0.02 eV at most), and 4 vacancies' formation energies by 0.01 eV on average (0.3% of their size, and 0.02 eV at most). The search can miss a lower path or form. Of 53 routes that a test searched again, twice as hard and with other potentials, 4 ended with a saddle or a resting form over 0.1 eV lower, and 2 with one that much higher, by up to 23% of the barrier. Binding energies are less sure in proportion. The denser mesh moved 7 of them by 0.03 eV on average (9% of their size, and 0.06 eV at most), and the larger cells moved 10 by 0.04 eV (10%, and 0.14 eV at most).", "host": {"name": "ZrB₂", "structure": "AlB₂ type", "space_group": "P6/mmm (191)", "r²SCAN lattice constants, Å": [3.168, 3.168, 3.551], "r²SCAN bulk modulus, GPa": 243, "supercell": "192 sites, at least 12.67 Å from their images", "formation energy, eV per atom": {"r²SCAN": -1.07, "PBEsol": -1.08, "RPBE": -1.0, "optB86b-vdW": -1.05}, "r²SCAN mean Bader charges, e": {"Zr": 1.65, "B": -0.83}, "r²SCAN chemical potentials, in eV from the pure elements'": {"Zr-rich": {"Zr": 0.0, "B": -1.6}, "B-rich": {"Zr": -3.2, "B": 0.0}}}, "values": {"migration barrier, eV": {"r²SCAN": 5.8, "PBEsol": 5.96, "RPBE": 5.65, "optB86b-vdW": 5.77}, "vacancy's formation energy, eV": {"against pure Zr": {"r²SCAN": 5.22, "PBEsol": 5.71, "RPBE": 5.01, "optB86b-vdW": 5.39}, "Zr-rich": {"r²SCAN": 5.22, "PBEsol": 5.71, "RPBE": 5.01, "optB86b-vdW": 5.39}, "B-rich": {"r²SCAN": 2.02, "PBEsol": 2.47, "RPBE": 2.02, "optB86b-vdW": 2.24}}, "activation energy with equilibrium vacancies, eV": {"Zr-rich": {"r²SCAN": 11.0, "PBEsol": 11.64, "RPBE": 10.64, "optB86b-vdW": 11.15}, "B-rich": {"r²SCAN": 7.8, "PBEsol": 8.4, "RPBE": 7.65, "optB86b-vdW": 7.99}}, "binding energy of the lowest pair, eV": {"r²SCAN": 0.02, "PBEsol": 0.02, "RPBE": 0.02, "optB86b-vdW": 0.01}, "activation energy at a fixed concentration of vacancies, eV": {"r²SCAN": 5.78, "PBEsol": 5.93, "RPBE": 5.63, "optB86b-vdW": 5.76}, "r²SCAN binding energy of a pair 5.49 Å apart, partly with the quicker settings, eV": -0.17, "the path's highest hop that moves the guest": {"in which": "the guest moves 2.87 Å", "its top over the lowest pair, eV": {"r²SCAN": 3.14, "PBEsol": 3.24, "RPBE": 3.19, "optB86b-vdW": 3.17}}, "directions": "That barrier is for travel within the (0 0 1) plane or any equivalent. A vacancy that goes further than 5.8 Å from the guest wasn't tried, and might open more directions at that barrier.", "migration barrier in all three dimensions (an upper bound), eV": {"r²SCAN": 9.14, "PBEsol": 9.12, "RPBE": 8.69, "optB86b-vdW": 9.06}, "agreement": "r²SCAN, PBEsol, RPBE and optB86b-vdW put the migration barrier from 5.65 to 5.96 eV, a spread of 5% of r²SCAN's value."}, "rates": {"about": "Each is log₁₀ of a rate in s⁻¹, as ν exp(−E/kT) with that functional's energy. ν is 5.7 THz, the frequency in a sine-shaped well of the limiting hop's r²SCAN height, length and mass. That leaves out the entropy and the number of equivalent hops, which can add two or more decades, and an error of 0.1 eV is 0.75 decades at 400 °C.", "one pair's passages over the highest saddle": {"100 °C": {"r²SCAN": -65.6, "PBEsol": -67.7, "RPBE": -63.5, "optB86b-vdW": -65.2}, "400 °C": {"r²SCAN": -30.7, "PBEsol": -31.8, "RPBE": -29.5, "optB86b-vdW": -30.4}, "800 °C": {"r²SCAN": -14.5, "PBEsol": -15.2, "RPBE": -13.8, "optB86b-vdW": -14.3}}}, "the lowest form, in r²SCAN": {"form": "The guest is on a site of Zr, 0.15 Å from its centre. Empty site: Zr (3.0 Å from the guest).", "guest's nearest atoms' distances, Å": {"B": [2.59, 2.6, 2.6, 2.6, 2.64, 2.64, 2.64, 2.64, 2.69, 2.69, 2.69, 2.69], "Zr": [3.1, 3.11, 3.24, 3.24, 3.31]}, "guest's Bader charge, e": 1.26, "guest's Bader volume, Å³": 16.7, "guest's moment, μB": 0.0, "relaxation volume, Å³": 8.1, "atoms around the guest (x y z from it, Å)": "B 1.55 -0.81 -1.92; B 1.55 -0.81 1.92; B -0.08 -1.75 -1.92; B -0.08 -1.75 1.92; B 1.55 1.05 1.87; B 1.55 1.05 -1.87; B -1.68 -0.82 1.87; B -1.68 -0.82 -1.87; B -0.07 1.97 1.83; B -0.07 1.97 -1.83; B -1.67 1.04 1.83; B -1.67 1.04 -1.83; Zr 3.10 0.11 0.00; Zr -1.64 -2.63 0.00; Zr 1.51 2.86 0.00; Zr -3.24 0.12 0.00; Zr -1.66 2.87 0.00"}, "the highest saddle, in r²SCAN": {"on a hop in which": "an atom of Zr moves 3.07 Å", "that atom's nearest atoms' distances, Å": {"B": [2.27, 2.27, 2.27, 2.27], "Zr": [2.8, 2.83]}, "guest's nearest atoms' distances, Å": {"B": [2.61, 2.61, 2.61, 2.61, 2.64, 2.64, 2.65, 2.65, 2.68, 2.68, 2.68, 2.68], "Zr": [3.12, 3.12, 3.24, 3.25, 3.3]}, "guest's Bader charge, e": 1.26, "guest's Bader volume, Å³": 16.5, "guest's moment, μB": 0.0, "relaxation volume, Å³": 14.1, "atoms around the guest (x y z from it, Å)": "B 1.57 -0.83 1.91; B 1.57 -0.83 -1.91; B -0.06 -1.79 -1.90; B -0.06 -1.79 1.90; B 1.56 1.03 -1.86; B 1.56 1.03 1.86; B -1.68 -0.84 -1.87; B -1.68 -0.84 1.87; B -1.66 1.03 1.83; B -1.66 1.03 -1.83; B -0.05 1.96 1.83; B -0.05 1.96 -1.83; Zr 3.12 0.10 0.00; Zr -1.73 -2.60 0.00; Zr -3.24 0.12 0.00; Zr 1.54 2.86 0.00; Zr -1.65 2.86 0.00"}, "path": {"about": "Energies here are r²SCAN's with the quicker settings, over form A, which is the lowest with the final ones. These hops can be repeated without end, and each round advances the guest by 1.58 Å along [1 0 0] on average.", "forms": {"A": {"energy, eV": 0.0, "form": "The guest is on a site of Zr, 0.15 Å from its centre. Empty site: Zr (3.0 Å from the guest)."}, "B": {"energy, eV": 0.19, "form": "The guest is on a site of Zr, 0.01 Å from its centre. Empty site: Zr (5.5 Å from the guest)."}}, "hops": [{"from": "A", "to": "B", "in which": "an atom of Zr moves 3.07 Å", "top, eV": 5.81}, {"from": "B", "to": "A", "in which": "an atom of Zr moves 3.07 Å", "top, eV": 5.81}, {"from": "A", "to": "A", "in which": "the guest moves 2.87 Å", "top, eV": 3.2}]}, "run_times": ["r²SCAN relaxation of the perfect supercell, in our DFT code (192 atoms): 78 s on 16 vCPUs (AMD EPYC).", "r²SCAN single points at the full cutoff, on the fine mesh with a search for lower electronic states, and on the coarse mesh, in our DFT code, 2 runs (191 to 192 atoms): 706 to 953 s each on 16 vCPUs (AMD EPYC, Intel Xeon).", "single points in PBEsol, RPBE, optB86b-vdW, in our DFT code, 2 runs (191 to 192 atoms): 275 to 293 s each on 8 vCPUs (AMD EPYC, Intel Xeon).", "relaxations of a reference crystal or molecule in each functional, in our DFT code, 8 runs (2 to 36 atoms): 6 to 49 s each on 8 vCPUs (AMD EPYC).", "a search for forms and paths with the learned potential PET-OMat-S 1.0, which only proposes structures (191 atoms): 3,431 s on 8 vCPUs (AMD EPYC).", "a stretch of the search for the lowest path, which is many r²SCAN relaxations and elastic bands, in our DFT code (191 atoms): 408 s on one H100.", "r²SCAN single points at the full cutoff, on the fine mesh with a search for lower electronic states, and on the coarse mesh, in our DFT code, 6 runs (191 to 192 atoms): 31 to 39 s each on one H100.", "single points in PBEsol, RPBE, optB86b-vdW, in our DFT code, 2 runs (191 to 192 atoms): 14 to 28 s each on one H100.", "a search for single sites' forms with the learned potential PET-OMat-S 1.0, which only proposes structures, 2 runs (191 to 192 atoms): 105 to 496 s each on 4 vCPUs (Intel Xeon).", "r²SCAN relaxations of one site, in our DFT code, 2 runs (191 to 192 atoms): 77 to 96 s each on 8 vCPUs (AMD EPYC, AMD EPYC 9755)."]}